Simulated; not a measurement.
{"fragment": "CH3CH2CH3", "formula": "C3H8", "face": "η₂-CuAl(001)", "about": "Part of a network of reactions for the thermal atomic layer deposition of CuAl on itself. The slab was cut from the crystal at rev-vdW-DF2's lattice (a = 12.064, b = 4.085, c = 6.914 Å), and is 11.3 Å thick, with its lowest 70% of atoms held and Al and Cu outermost. That cell is monoclinic, with β = 124.9°. In rev-vdW-DF2 it had the lowest surface energy of 43 endings of 6 low-index faces that aren't polar, each in its smallest cell, at chemical potentials midway between those of the film's equilibria with its two neighbouring solids. In rev-vdW-DF2's tests of this slab with Cl, CO and an adatom, a finer k-mesh than the energies' moved an energy of adsorption by up to 0.02 eV (1.6%), a wider cell (where the site was the same) by 0.01 eV (1.1%), and more held layers by 0.05 eV (3.6%), where the percentages are of those energies' mean size. The film is taken to be this form of the crystal, though it may grow in another, or be amorphous.", "method": "Plane-wave PAW DFT. rev-vdW-DF2 made the structures and vibrations, from starts that learned potentials proposed, and r²SCAN+rVV10, optB88-vdW and RPBE are single points on those structures. optB88-vdW is close kin to rev-vdW-DF2, so their agreement shows little, and RPBE has no dispersion, so it binds large fragments too weakly. A star marks what is adsorbed. Each fragment is alone in its cell on a clean face, where a film that grows is crowded and rough. Energies are electronic, with no zero-point energy unless they say so. The slab is Al60Cu55, with its lowest 80 atoms held, in a cell of 1.23 nm² by 30 Å, with a dipole correction. Its k-mesh is 2×2 shifted for structures and 3×3 shifted for energies, which are extrapolated from a Gaussian smearing of 0.2 eV. Each energy had a search for lower electronic states. rev-vdW-DF2's also tested for a magnet, and the other methods have spin only where it found one. Free molecules and solids were relaxed in rev-vdW-DF2 too, in cells and meshes of their own, and each method has one cutoff for them and the slab. Atoms count as bonded within 1.22 times the sum of their covalent radii plus 0.1 Å, and hollows of different stacking aren't told apart. Wavenumbers are with the slab held still, so by the reduced mass the stretch of a bond to one of its atoms is too low, by up to about half where that atom is much the lighter.", "search": "The learned potential PET-MAD relaxed 112 starts, which were made by docking it at random sites. It then tried 64 changes to the lowest. Another learned potential relaxed 144 more starts. DFT relaxed 5 of the proposed structures.", "known_errors": ["Against 9 binding energies of H, O and small molecules on Ru, Rh and Ir, derived from measurements, the mean absolute error was 0.33 eV (29% of the mean size) in rev-vdW-DF2, 0.49 (43%) in r²SCAN+rVV10, 0.33 (29%) in optB88-vdW and 0.29 (25%) in RPBE. In rev-vdW-DF2, all of them were too strong. RPBE's error is mostly that of NH₃ and two alkanes, which it binds too weakly or not at all. In rev-vdW-DF2, 7 differences between them of over 0.2 eV (0.61 on average) were 25% off, and 100% had the right sign. So rev-vdW-DF2 missed our pass mark (0.2 eV and 25%, with differences under 50% off and 85% right in sign). Trends between faces are barely tested. No measured case had a halogen, a precursor or a large ligand, or was on Mo or a compound.", "A random 75 early fragments were searched again, about three times as hard and from another seed. In rev-vdW-DF2 that found a state over 0.1 eV lower (3% of a mean formation energy) in 6 of them, by at most 0.8 eV. The larger ones among them had had about 50 to 65 starts on PET-MAD, where later ones have 112."], "adsorption_energy_eV": {"reaction": "CH3CH2CH3(g) → CH3CH2CH3*", "rev-vdW-DF2": -0.31, "r²SCAN+rVV10": -0.33, "optB88-vdW": -0.38, "RPBE": 0.15, "range": "0.53 eV, 181% of their mean size (0.07 eV without RPBE)", "signs": "differ, but only by RPBE's"}, "formation_energy_eV": {"reaction": "3 CH4(g) → CH3CH2CH3* + 2 H2(g)", "rev-vdW-DF2": 1.03, "r²SCAN+rVV10": 1.18, "optB88-vdW": 0.96, "RPBE": 1.75, "range": "0.79 eV, 64% of their mean size (0.22 eV without RPBE)", "signs": "agree"}, "desorption": {"about": "Whole, by detailed balance with an ideal gas, assuming that every collision sticks with no barrier, on 15 sites a nm². It may react sooner. The adsorbate's atoms vibrate harmonically on a rigid slab, with imaginary modes and those under 50 cm⁻¹ raised to that, which understates the entropy of what is loosely bound.", "°C": [200, 300, 400], "rev-vdW-DF2_zero_point_change_on_adsorbing_eV": 0.0, "free_energy_of_adsorption_at_10_Pa_eV": {"rev-vdW-DF2": [0.75, 0.96, 1.17], "r²SCAN+rVV10": [0.73, 0.94, 1.14], "optB88-vdW": [0.68, 0.89, 1.09]}, "log10_rate_constant_per_s": {"rev-vdW-DF2": [12.1, 12.5, 12.7], "r²SCAN+rVV10": [11.9, 12.3, 12.6], "optB88-vdW": [11.3, 11.9, 12.2], "range": [0.8, 0.6, 0.5]}, "unbound_at_this_structure_or_too_weakly_bound_for_a_rate_in": ["RPBE"]}, "in_rev-vdW-DF2": {"bonded": "no bond to the slab", "bonds_to_the_slab_Å": "none, and the nearest contact is 2.65 Å", "own_bonds_Å": {"C1–C5": 1.53, "C5–C8": 1.53}, "bader_charge_e": -0.07, "bader_charges_e": {"C1": 0.02, "C5": 0.06, "C8": 0.02}, "work_function_eV": {"clean": 4.09, "with_it": 3.95}, "largest_move_of_a_slab_atom_Å": 0.01, "wavenumbers_cm-1": "19 38 54 57 69 97 224 271 362 715 861 874 901 1043 1139 1160 1267 1318 1347 1364 1424 1430 1439 1447 1453 2860 2898 2904 2941 2965 2975 2995 2996", "poses_and_their_eV_above_it_on_the_structures_mesh": [["no bond to the slab", 0.0], ["no bond to the slab", 0.02]], "structure_Å": "C1 0.00 0.00 3.34; H2 -0.33 -0.62 4.19; H3 1.10 0.06 3.37; H4 -0.29 -0.54 2.42; C5 -0.65 1.38 3.39; H6 -0.33 1.91 4.30; H7 -0.27 1.99 2.54; C8 -2.17 1.33 3.32; H9 -2.62 2.33 3.33; H10 -2.50 0.81 2.40; H11 -2.59 0.76 4.17"}, "run_times": ["a search for a fragment's poses with the learned potential PET-MAD (126 atoms): 1,326 s on 16 vCPUs (Intel Xeon).", "relaxations with a learned potential, and not DFT (126 atoms): 25 s on one shared H100.", "rev-vdW-DF2 relaxation of a slab, 6 runs (115 to 126 atoms): 109 to 952 s each on 16 vCPUs (AMD EPYC, Intel Xeon).", "rev-vdW-DF2 single point on a slab, with a search for lower electronic states, 3 runs (115 to 126 atoms): 36 to 868 s each on 16 vCPUs (AMD EPYC, Intel Xeon).", "r²SCAN+rVV10 single point on a slab, with a search for lower electronic states, 2 runs (115 to 126 atoms): 228 to 408 s each on 16 vCPUs (AMD EPYC, Intel Xeon).", "optB88-vdW single point on a slab, with a search for lower electronic states, 2 runs (115 to 126 atoms): 100 to 135 s each on 16 vCPUs (AMD EPYC, Intel Xeon).", "RPBE single point on a slab, with a search for lower electronic states, 2 runs (115 to 126 atoms): 85 to 97 s each on 16 vCPUs (AMD EPYC, Intel Xeon).", "rev-vdW-DF2 force constants of an adsorbate by finite differences in the DFT code, 2 runs (126 atoms): 679 to 3,003 s each on 16 vCPUs (AMD EPYC, Intel Xeon)."]}